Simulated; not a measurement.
{"formula": "CaMg30ZnO32", "space_group": "P4/mmm", "property": "refractive index and optical absorption", "method": {"name": "r²SCAN by independent particles, moved to HSE06's gap, without excitons, local fields, phonons or spin–orbit coupling", "program": "dft", "known_error": "In our tests on 54 crystals with direct gaps over 1.2 eV, it missed the refractive index measured below the gap by 3% on average, while Abbe numbers were about a quarter too high, and absorption near the edge was often only half the measured."}, "notes": ["The onsets share the error of HSE06's gap. In our tests on 19 crystals other than halides to which it gave over 6 eV, HSE06 missed the measured gap, mostly an edge of absorption, by 0.65 eV on average, and was usually too narrow.", "The remaining notes are on the crystal's structure and ground state.", "The gap in r²SCAN is typically 20 to 30% too narrow, by our tests."], "structure": {"cell": {"a": 8.459, "c": 8.461}, "sites": [["Ca", "1a", 0, 0, 0], ["Mg", "1b", 0, 0, 0.5], ["Mg", "1d", 0.5, 0.5, 0.5], ["Mg", "2e", 0, 0.5, 0.5], ["Mg", "2f", 0, 0.5, 0], ["Mg", "4j", 0.2531, 0.2531, 0], ["Mg", "4k", 0.2504, 0.2504, 0.5], ["Mg", "8s", 0.2531, 0, 0.253], ["Mg", "8t", 0.2504, 0.5, 0.2503], ["Zn", "1c", 0.5, 0.5, 0], ["O", "2g", 0, 0, 0.2626], ["O", "2h", 0.5, 0.5, 0.2537], ["O", "4i", 0, 0.5, 0.2523], ["O", "4l", 0.2625, 0, 0], ["O", "4m", 0.2521, 0, 0.5], ["O", "4n", 0.2494, 0.5, 0], ["O", "4o", 0.2504, 0.5, 0.5], ["O", "8r", 0.2502, 0.2502, 0.2497]], "relaxed_in": "r²SCAN", "starting_structure": "a calculated one from the Materials Project"}, "values": {"refractive_index_at_long_wavelengths": 1.7, "electronic_permittivity": 2.9, "refractive_index_at_589_nm": 1.72, "birefringence_at_long_wavelengths": 0.0, "birefringence_at_589_nm": 0.0, "abbe_number": 64, "onset_of_direct_absorption_at_1_per_μm_eV": 6.36, "onset_above_band_gap_eV": 0.17, "onset_of_direct_absorption_at_10_per_μm_eV": 6.86, "direct_absorption_at_589_nm_per_μm": 0, "efficiency_of_an_ideal_solar_cell_0.5_μm_thick_by_direct_absorption_percent": 0.0}, "ground_state": {"method": "r²SCAN", "program": "dft", "energy_above_hull_meV_per_atom": 19, "magnetic_order": "none"}, "notes_on_the_results": {"notes": ["Every transition is moved up by 0.94 eV, which makes the least direct gap 6.30 eV, as in HSE06. The band gap in HSE06 is 6.19 eV, and without phonons nothing is absorbed between the two. The calculated cell is nearly 32 copies of a smaller one, whose bands it folds together, so the least direct gap here may be an indirect gap of that smaller cell.", "The transition across r²SCAN's least direct gap, at Γ in this cell's folded zone, is forbidden or nearly so: its Kane energy 2|p|²/m is under 0.01 eV. The first transition at that point whose mean Kane energy is 1 eV or more lies 0.06 eV higher.", "Up to 13 eV, the mean ε₂, smoothed by 0.1 eV, has a peak of 3.7 at 10.5 eV."]}, "run_times": {"this_property": ["HSE06 single point with band energies (64 atoms, 3×3×3 k-mesh, bands at 6 k-points): 62 s on 32 vCPUs (AMD EPYC).", "r²SCAN single point with independent-particle optics (64 atoms, 36 k-points, 18-point k-mesh for the optics, 412 bands, k·p interpolation between the k-points): 64 s on 16 vCPUs (AMD EPYC).", "r²SCAN single point with independent-particle optics (64 atoms, 36 k-points, 1 k-point for the optics, 107 empty bands): 34 s on 16 vCPUs (AMD EPYC).", "Together these used 59 vCPU-minutes."]}}